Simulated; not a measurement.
{"defect": "N in place of O", "passivant": "H", "place": "0.6 Å into the amorphous InGaZnO₄ from interface 2, amorphous InGaZnO₄ over amorphous Al₂O₃", "stack": "amorphous Al₂O₃ on amorphous InGaZnO₄", "series": ["H beside N on the O site of amorphous InGaZnO₄ in a stack of amorphous Al₂O₃ on amorphous InGaZnO₄, by its depth at interface 2, amorphous InGaZnO₄ over amorphous Al₂O₃"], "model": "The clean cell has 270 atoms and is 11.0 × 11.0 Å in the plane. It repeats 14 Å of amorphous InGaZnO₄ and 11 Å of amorphous Al₂O₃, with no vacuum. The periodic stack has 14 Å of amorphous InGaZnO₄ and 11 Å of amorphous Al₂O₃, with two abrupt interfaces and no hydrogen. Both glasses were melted and quenched together, with walls to keep their cations from mixing, on the learned potential NEP89, and then annealed on the learned potential PET-MAD, while a restraint kept the layers from polarising along the normal. This one was chosen from 8 that r²SCAN relaxed, by their energies, gaps, built-in fields and odd coordinations. r²SCAN aged it by keeping whichever of 630 local disturbances lowered it, and relaxed its atoms and its period at a fixed area. The disorder of so small a cell leaves a built-in field of about 0.4 V/nm in the amorphous InGaZnO₄, in r²SCAN. It is one model of many possible local structures.", "method": "Plane-wave PAW DFT in our DFT code, with waves that fade out about a cutoff of 510 eV and end at 561, the one k-point (¼, ¼, ¼) and 0.01 eV of Gaussian smearing. The meta-GGA r²SCAN and the screened hybrid HSE06 each relaxed all the atoms, at a fixed lattice. The learned potential PET-MAD, which knows no charge, relaxed 48 starts of the bare defect and 84 with the passivant, and proposed their forms. Rough neutral single points, and then the relaxed states' orbitals, suggested which charges could be stable with the Fermi level between about -0.1 and 4.2 eV on HSE06's scale below. No charge past ±4 was tried, nor past ±2 in a cell that differs from the clean one only by an O atom or an added H. This case is an exception, as its search went on to +6. r²SCAN relaxed the likeliest forms, and any that were built by rule, with the charge +5, +4, +3, +2, +1, 0 or −1 when bare and +6, +5, +4, +3, +2, +1 or 0 with the passivant. In each charge that the bare defect or the passivated one held, it also relaxed any new form among the lowest two that another learned potential found from those forms and 32 or more distortions. For the bare and the passivated defect that search had two rounds, whose starts and forms are counted together, repeats included. The second had more and other distortions, and handed up to twice as many forms to r²SCAN. In the end, in the model of the images, one Gaussian and its dipole were replaced, unless that gave a lower energy, by three Gaussian charges of either sign, at the defect's centre and 4 Å above and below it, which add up to its own and are fitted to the far atoms' potential. The forms were then ranked again. HSE06 relaxed the lowest of them, and further starts. Each charge's lowest state was then solved again with a free spin and a search for lower electronic states. A charge counts only if it stays at the defect, and its periodic images are removed by this study's own solution of Komsa and Pasquarello's model for layered dielectrics. The single points are only of the charges that HSE06 holds. So small a cell can't show a shallow level. A layer's band edges are calculated apart, in the same functional on a k-mesh, and lined up by the potential at its inner atoms. They are the bulk material's, and lack a thin layer's confinement, though a monolayer's are those of the lone sheet. A crystal's have r²SCAN's shift from spin–orbit coupling, which nothing else has, and a glass's lie in the tails of its bands. No energy has vibrations or temperature.", "known_errors": "Against 10 measured activation energies of H₂'s reaction with dangling bonds and of the H's loss, with zero-point terms, HSE06 was 0.35 eV off on average (16% of their size). That missed our marks, but beat predicting no change between like cases. The others' mean misses were: HISS 0.36 eV (17%), r²SCAN 0.39 eV (18%). At the Si and Ge of a channel, its barriers counted from H₂ in the gas were on average 0.33 eV too low (21%), and its energies to free an H atom 0.48 eV too high (18%). Some of the measured barriers count from H₂ dissolved in the oxide, which could move that first error by 0.1 eV (6%) either way. Those are all in Si, SiGe, SiC or SiO₂, and no other material's, passivant's or step's energy was checked. r²SCAN's anharmonic X–H stretches were on average 2.6% from 12 measured ones, some of them on free surfaces. That failed our check, as it did no better between like cases than predicting no change. Against 10 measured levels of dangling bonds at Si and SiC under SiO₂, HSE06 was 0.58 eV off on average (28% of the gap). That failed our check, as it did no better between like cases than predicting no change. On Si its +1/0 levels were on average 0.31 eV too low (28%), and its 0/−1 levels 0.13 eV too high (12%). On SiC those of a C adatom over a second-layer C, which may not be the measured centre, were 2.01 eV too high (62%). Against 46 measured levels of main-group defects in bulk crystals, placed in the middle of such stacks' channels, HSE06 gave a value for 43, and was 0.13 eV off on average (7% of the gap). That missed our marks, but beat predicting no change between like cases. Against 24 measured levels of transition metals placed likewise, HSE06 was 0.18 eV off on average (13% of the gap). That passed our check. Against 9 measured levels in insulators, which are less surely assigned, HSE06 gave a value for 7, and was 0.54 eV off on average (8% of the insulator's calculated gap), mostly too low. That missed our marks, but beat predicting no change between like cases. Against 36 measured valence offsets at insulators, HSE06 was 0.73 eV off on average (36% of their size), mostly too low. That missed our marks, but beat predicting no change between like cases. HSE06's isotropic hyperfine couplings were a median of 22% from 9 measured ones. That missed our marks, but beat predicting no change between like cases. This stack's HSE06 barrier for holes from amorphous InGaZnO₄ into amorphous Al₂O₃, as a mean over its interfaces, is 1.21 eV (127%) under one laboratory's measurement, and has the opposite sign, so which side's band edge is the higher is probably wrong here. A 4×4 k-mesh moved r²SCAN's formation energies of seven defects by up to 0.03 eV (about 1%) in a stack on Si that is 12 Å wide, and a Si vacancy's by 0.18 eV (about 5%) in one of 11 Å. The search for forms had one round unless the method says two, and it can miss a lower one, above all in a glass. After one round, a harder search put some charge over 0.1 eV lower in r²SCAN in 18 of 70 random defects, by 0.55 eV on average (19% of those formation energies) and up to 1.3. After two, a third round did so in 8 of 50 others, by 0.47 eV on average (23% of those formation energies) and up to 1.0. A state with fewer than two unpaired electrons had our DFT code's light search for lower electronic states, and its standard one lowered none of 180 such states. In 139 defects, VASP's r²SCAN levels on the same structures differed by 0.02 eV on average (0.8% of the first layer's HSE06 gap). In 73 cases drawn at random, a wider search from another seed found a passivated form over 0.1 eV lower in r²SCAN for 21, by up to 3.44 eV (74% of its binding energy). In 69 cases, VASP's r²SCAN binding energy on the same structures differed by 0.03 eV on average (0.5%).", "notes": ["In HSE06's charge +6, +5, +4, +3, +2 and +1 the passivant isn't bonded to N271, as it is in the rest. A level between the two sorts moves the passivant, which may have a barrier.", "The lone interstitial: In HSE06's charge +1 it brings the new bonds Ga18–O129, In24–O110, In24–O231, In37–O72, In37–O218, In39–O117, Zn41–O258, Zn43–O85, Zn44–O104 and O90–H271. In HSE06's charge +1 the stack has rebonded well beyond the defect, and an atom over 5 Å away has moved by over 1 Å. Its energy and levels include that rearrangement.", "In HSE06 the valence band of amorphous Al₂O₃ reaches into the gap of amorphous InGaZnO₄, to 0.13 eV, so a level or a Fermi level under that lies in that band.", "Bare: In HSE06 these atoms have left their sites in the clean stack, by up to 2.4 Å: in charge +5 and +4, N271 and O236; in charge +3 and +2, N271. The energies and levels of such a charge include that rearrangement.", "Bare: In HSE06's charge +5 and +4 the stack has rebonded well beyond the defect, and an atom over 5 Å away has moved by over 1 Å. Its energy and levels include that rearrangement.", "Bare: In HSE06 the far atoms' potential fits the model of charge +5 and +4 poorly, so its correction is less sure.", "Bare: A level within about 1 eV of an edge of amorphous InGaZnO₄ may be that of a carrier which the glass traps by itself, beside the defect.", "Bare: In charge +5 it lies 1.9 Å into the amorphous InGaZnO₄ from interface 2, amorphous InGaZnO₄ over amorphous Al₂O₃.", "Bare: In charge +4 it lies 1.7 Å into the amorphous InGaZnO₄ from interface 2, amorphous InGaZnO₄ over amorphous Al₂O₃.", "With the passivant: In HSE06 these atoms have left their sites in the clean stack, by up to 2.4 Å: in charge +6, +5, +4 and +3, N271 and O236. The energies and levels of such a charge include that rearrangement.", "With the passivant: In charge +2 the atoms ended in different forms in HSE06 and r²SCAN, so part of their difference is one of structure.", "With the passivant: In HSE06's charge +6, +5, +4 and +3 the stack has rebonded well beyond the defect, and an atom over 5 Å away has moved by over 1 Å. Its energy and levels include that rearrangement.", "With the passivant: In HSE06 the far atoms' potential fits the model of charge +6 and +5 poorly, so its correction is less sure.", "With the passivant: A level within about 1 eV of an edge of amorphous InGaZnO₄ may be that of a carrier which the glass traps by itself, beside the defect.", "Bare: In HSE06's charge +5, +4, +3 and +2 the atoms that have moved or rebonded reach nearly or right across the cell, so that form may need its own periodic images. "], "conventions": "Edges, levels and orbitals count from each functional's own valence edge of amorphous InGaZnO₄, where that layer comes nearest to the bare defect, though a lone interstitial inside that layer counts from the edge at its own place. A built-in field makes that edge vary with depth, which moves any energy that changes the charge. A binding energy is what it takes to remove the passivant, and a reaction energy is negative where passivation gives energy off. An energy at an edge or at mid-gap has the Fermi level there in amorphous InGaZnO₄, and each defect in its lowest held charge. Atoms keep their numbers in the clean stack, added ones follow those, and z runs across the layers. Each near atom is at its periodic image nearest the defect, so a bond may cross the cell's edge. An IAO charge is an atom's charge in our DFT code's intrinsic atomic orbitals.", "band_edges_eV": {"HSE06": {"amorphous InGaZnO₄": {"valence": 0.0, "conduction": 2.62}, "amorphous Al₂O₃": {"valence": 0.13, "conduction": 5.56}}, "HISS": {"amorphous InGaZnO₄": {"valence": 0.0, "conduction": 3.55}, "amorphous Al₂O₃": {"valence": 0.06, "conduction": 6.57}}, "TASK": {"amorphous InGaZnO₄": {"valence": 0.0, "conduction": 2.47}, "amorphous Al₂O₃": {"valence": 0.02, "conduction": 6.14}}, "r²SCAN": {"amorphous InGaZnO₄": {"valence": 0.0, "conduction": 1.51}, "amorphous Al₂O₃": {"valence": 0.1, "conduction": 4.47}}}, "binding_energy_eV": {"against a free H atom": {"with both in charge +5": {"HSE06": 3.25, "HISS": 3.49, "r²SCAN": 3.37}, "with both in charge +4": {"HSE06": 3.88, "HISS": 4.16, "r²SCAN": 3.9}, "with both in charge +3": {"HSE06": 3.64, "HISS": 3.62, "r²SCAN": 3.67}, "with both in charge +2": {"HSE06": 4.47, "HISS": 4.44, "r²SCAN": 4.65}, "with both in charge +1": {"HSE06": 3.28, "HISS": 3.42, "r²SCAN": 3.52}, "with both in charge 0": {"HSE06": 4.51, "HISS": 4.56, "r²SCAN": 4.44}, "at the valence edge": {"HSE06": 4.49, "HISS": 5.17, "r²SCAN": 3.58}, "at mid-gap": {"r²SCAN": 4.23}, "at the conduction edge": {"HSE06": 4.21, "HISS": 3.98, "r²SCAN": 4.44}}, "against interstitial H, as found at one place 4.7 Å into the amorphous InGaZnO₄": {"at the valence edge, where HSE06 gives that the charge +1": {"HSE06": -1.28, "r²SCAN": -1.35}, "at mid-gap, where HSE06 gives that the charge +1": {"r²SCAN": 0.06}, "at the conduction edge, where HSE06 gives that the charge +1": {"HSE06": 1.06, "r²SCAN": 1.02}}}, "reaction_energy_at_mid-gap_eV": {"exchanging atoms with H₂ molecules": {"r²SCAN": -1.9}}, "effect on the gap of amorphous InGaZnO₄": {"bare, it has a deep level in the gap, though the search didn't reach charge +7, which may be lower; with the passivant, it has a deep level in the gap, though the search didn't reach charge +8, which may be lower": ["HSE06", "HISS", "TASK", "r²SCAN"]}, "lowest_held_charges_as_the_Fermi_level_rises_through_that_gap": {"bare": {"HSE06": ["+5", "+1", "0", "−1"], "HISS": ["+5", "+1", "0", "−1"], "TASK": ["+5", "+1", "0", "−1"], "r²SCAN": ["+5", "+1", "0"]}, "passivated": {"HSE06": ["+6", "+4", "+2", "0"], "HISS": ["+6", "+4", "+2", "0"], "TASK": ["+6", "+4", "0"], "r²SCAN": ["+6", "+4", "+2", "0"]}}, "charge_transition_levels_eV": {"bare": {"+5/+4, which are never the lowest together in HSE06": {"HSE06": 1.47, "HISS": 1.77, "TASK": 0.98, "r²SCAN": 0.56}, "+5/+1": {"HSE06": 1.23, "HISS": 1.66, "TASK": 0.3, "r²SCAN": 0.31}, "+4/+3, which are never the lowest together in HSE06": {"HSE06": 1.64, "HISS": 1.92, "TASK": 0.42, "r²SCAN": 0.71}, "+3/+2, which are never the lowest together in HSE06": {"HSE06": 1.3, "HISS": 1.77, "TASK": 0.77, "r²SCAN": 0.48}, "+2/+1, which are never the lowest together in HSE06": {"HSE06": 0.51, "HISS": 1.17, "TASK": -0.96, "r²SCAN": -0.53}, "+1/0": {"HSE06": 2.06, "HISS": 2.48, "TASK": 0.85, "r²SCAN": 0.96}, "0/−1": {"HSE06": 2.33, "HISS": 2.97, "TASK": 1.69, "r²SCAN": 1.6}}, "passivated": {"+6/+5, which are never the lowest together in HSE06": {"HSE06": 1.24, "HISS": 1.68, "TASK": 0.46, "r²SCAN": 0.21}, "+6/+4": {"HSE06": 1.04, "HISS": 1.39, "TASK": 0.09, "r²SCAN": 0.12}, "+5/+4, which are never the lowest together in HSE06": {"HSE06": 0.84, "HISS": 1.1, "TASK": -0.28, "r²SCAN": 0.02}, "+4/+3, which are never the lowest together in HSE06": {"HSE06": 1.87, "HISS": 2.45, "TASK": 1.26, "r²SCAN": 0.95}, "+4/+2": {"HSE06": 1.17, "HISS": 1.7, "TASK": 0.35, "r²SCAN": 0.22}, "+3/+2, which are never the lowest together in HSE06": {"HSE06": 0.47, "HISS": 0.95, "TASK": -0.57, "r²SCAN": -0.51}, "+2/+1, which are never the lowest together in HSE06": {"HSE06": 1.71, "HISS": 2.19, "TASK": 0.26, "r²SCAN": 0.61}, "+2/0": {"HSE06": 1.27, "HISS": 1.76, "TASK": 0.09, "r²SCAN": 0.32}, "+1/0, which are never the lowest together in HSE06": {"HSE06": 0.83, "HISS": 1.34, "TASK": -0.08, "r²SCAN": 0.04}}}, "agreement_of_the_functionals": {"spread_of_the_binding_energy_at_mid-gap": "0.47 eV, or 13% of HSE06's binding energy", "all_give_the_reaction_with_the_elements_one_sign": true}, "bare_at_mid-gap_in_HSE06": [{"charge": "+1", "net_spin_moment_mu_B": 0, "atoms": [{"atom": "N271", "bonds_angstrom": {"O73": 1.545, "Al181": 1.87, "Ga5": 2.037, "In32": 2.272}, "bond_angles_degrees": [90.2, 91.8, 106.1, 106.4, 121.4, 137.4], "iao_charge": -0.6}, {"atom": "In22", "bonds_angstrom": {"O231": 2.058, "O203": 2.075, "O131": 2.141, "O64": 2.165, "O77": 2.217}, "iao_charge": 1.25, "iao_charge_in_the_clean_stack": 1.23}, {"atom": "O65", "bonds_angstrom": {"Ga19": 1.813, "Zn46": 1.968, "In35": 2.261}, "bond_angles_degrees": [98.9, 121.8, 138.5], "iao_charge": -0.99, "iao_charge_in_the_clean_stack": -0.95}, {"atom": "In37", "bonds_angstrom": {"O203": 2.058, "O261": 2.112, "O242": 2.114, "O68": 2.207, "O218": 2.469}, "iao_charge": 1.2, "iao_charge_in_the_clean_stack": 1.18}, {"atom": "O100", "bonds_angstrom": {"Ga15": 1.814, "Zn57": 2.027, "Zn45": 2.042}, "bond_angles_degrees": [99.6, 102.9, 138.8], "iao_charge": -1.06, "iao_charge_in_the_clean_stack": -1.0}, {"atom": "In39", "bonds_angstrom": {"O102": 2.064, "O70": 2.096, "O218": 2.098, "O261": 2.204, "O117": 2.244}, "iao_charge": 1.24, "iao_charge_in_the_clean_stack": 1.25}, {"atom": "O72", "bonds_angstrom": {"Ga1": 1.844, "Ga2": 1.882, "In21": 2.369}, "bond_angles_degrees": [111.0, 115.2, 117.0], "iao_charge": -0.8, "iao_charge_in_the_clean_stack": -0.8}], "new_bonds_angstrom": {"Ga5–N271": 2.04, "In21–O72": 2.37, "In32–N271": 2.27, "In37–O218": 2.47, "In39–O117": 2.24, "O73–N271": 1.54, "Al181–N271": 1.87}, "broken_bonds_angstrom": {"In22–O65": 3.11, "In37–O100": 2.88, "In39–O72": 3.23}, "largest_move_of_a_host_atom_angstrom": {"within 5 Å": 0.67, "beyond": 0.66}, "included_correction_for_periodic_images_eV": 0.12}], "passivated_in_HSE06": [{"charge": "+6", "net_spin_moment_mu_B": 0, "atoms": [{"atom": "N271", "bonds_angstrom": {"O257": 1.222, "O256": 1.263}, "bond_angles_degrees": [112.2], "iao_charge": 0.34}, {"atom": "H272", "bonds_angstrom": {"O118": 0.965}, "iao_charge": 0.4}, {"atom": "Ga5", "bonds_angstrom": {"O93": 1.848, "O96": 1.87, "O89": 1.873, "O121": 1.876}, "bond_angles_degrees": [81.9, 98.7, 105.6, 107.7, 111.5, 148.5], "iao_charge": 1.09, "iao_charge_in_the_clean_stack": 1.09}, {"atom": "O257", "bonds_angstrom": {"N271": 1.222, "In32": 2.301}, "bond_angles_degrees": [97.4], "iao_charge": -0.29, "iao_charge_in_the_clean_stack": -0.83}, {"atom": "Ga9", "bonds_angstrom": {"O128": 1.847, "O93": 1.867, "O92": 1.874, "O252": 1.881}, "bond_angles_degrees": [92.6, 101.3, 109.5, 114.5, 115.7, 120.7], "iao_charge": 1.1, "iao_charge_in_the_clean_stack": 1.07}, {"atom": "O89", "bonds_angstrom": {"Al160": 1.774, "Ga5": 1.873, "Al143": 1.978}, "bond_angles_degrees": [95.5, 128.3, 133.1], "iao_charge": -0.84, "iao_charge_in_the_clean_stack": -0.79}, {"atom": "O97", "bonds_angstrom": {"Al170": 1.777, "Al165": 1.792, "Al187": 1.9}, "bond_angles_degrees": [92.1, 107.7, 145.8], "iao_charge": -0.9, "iao_charge_in_the_clean_stack": -0.84}, {"atom": "In25", "bonds_angstrom": {"O106": 2.125, "O225": 2.138, "O122": 2.196, "O229": 2.226, "O204": 2.358}, "iao_charge": 1.35, "iao_charge_in_the_clean_stack": 1.31}], "new_bonds_angstrom": {"Ga5–O93": 1.85, "Ga9–O252": 1.88, "Ga15–O128": 2.17, "Ga17–O245": 2.07, "In21–O72": 2.26, "In25–O204": 2.36, "In27–O120": 2.43, "In27–O252": 2.2, "In32–O208": 2.15, "In33–O242": 2.45, "In35–O64": 2.28, "In39–O117": 2.14, "Zn49–O88": 2.03, "Zn51–O232": 2.03, "O73–Al181": 1.9, "O118–H272": 0.97, "O139–Al141": 1.99, "Al162–O239": 1.98, "Al170–O222": 1.76, "Al181–O236": 1.79, "Al185–O236": 1.91, "O256–N271": 1.26, "O257–N271": 1.22}, "broken_bonds_angstrom": {"Ga5–O257": 3.21, "Ga9–O89": 3.43, "Ga9–O97": 2.78, "In25–O117": 2.92, "In26–O93": 3.01, "In27–O257": 3.35, "In30–O242": 2.74, "In34–O256": 2.95, "In35–O109": 2.51, "In35–O256": 3.47, "In38–O104": 2.66, "In39–O72": 3.06, "Zn43–O245": 2.99, "Zn46–O92": 3.43, "Zn51–O252": 2.35, "O118–Al143": 2.97, "O139–Al142": 2.9, "Al150–O236": 3.64, "Al151–O236": 3.54, "Al165–O222": 2.87, "Al168–O250": 2.57, "Al170–O252": 2.9}, "largest_move_of_a_host_atom_angstrom": {"within 5 Å": 1.34, "beyond": 1.7}, "localised_orbitals": [{"eV": 2.14, "spin": "both", "filling": 0.0, "share_on_the_near_atoms": 0.92, "largest_shares": {"N271": 0.47, "O257": 0.23, "O256": 0.17}}], "included_correction_for_periodic_images_eV": 3.9}, {"charge": "+5", "net_spin_moment_mu_B": 1, "atoms": [{"atom": "N271", "bonds_angstrom": {"O257": 1.321, "O256": 1.361}, "bond_angles_degrees": [106.4], "iao_charge": 0.06}, {"atom": "H272", "bonds_angstrom": {"O118": 0.973}, "iao_charge": 0.4}, {"atom": "Ga9", "bonds_angstrom": {"O128": 1.85, "O93": 1.858, "O92": 1.873, "O252": 1.92}, "bond_angles_degrees": [90.3, 103.6, 107.0, 112.4, 115.8, 124.5], "iao_charge": 1.09, "iao_charge_in_the_clean_stack": 1.07}, {"atom": "O89", "bonds_angstrom": {"Al160": 1.745, "Al143": 1.903, "Ga5": 1.916}, "bond_angles_degrees": [97.8, 121.6, 140.4], "iao_charge": -0.86, "iao_charge_in_the_clean_stack": -0.79}, {"atom": "O97", "bonds_angstrom": {"Al170": 1.781, "Al165": 1.79, "Al187": 1.909}, "bond_angles_degrees": [92.2, 108.1, 145.9], "iao_charge": -0.9, "iao_charge_in_the_clean_stack": -0.84}, {"atom": "In25", "bonds_angstrom": {"O106": 2.123, "O225": 2.139, "O122": 2.2, "O229": 2.239, "O204": 2.351}, "iao_charge": 1.35, "iao_charge_in_the_clean_stack": 1.31}, {"atom": "O117", "bonds_angstrom": {"Ga8": 1.875, "In39": 2.155, "In31": 2.201}, "bond_angles_degrees": [92.2, 107.6, 134.2], "iao_charge": -0.82, "iao_charge_in_the_clean_stack": -0.82}, {"atom": "In26", "bonds_angstrom": {"O198": 2.084, "O80": 2.089, "O69": 2.127, "O76": 2.223, "O214": 2.319, "O87": 2.477}, "iao_charge": 1.28, "iao_charge_in_the_clean_stack": 1.21}], "new_bonds_angstrom": {"Ga5–O93": 1.93, "Ga9–O252": 1.92, "Ga15–O128": 2.22, "Ga17–O245": 2.11, "In21–O72": 2.27, "In25–O204": 2.35, "In26–O87": 2.48, "In27–O120": 2.45, "In27–O252": 2.23, "In32–O208": 2.19, "In35–O64": 2.35, "In39–O117": 2.16, "Zn49–O88": 2.05, "Zn51–O232": 2.04, "O73–Al181": 1.9, "O118–H272": 0.97, "O139–Al141": 2.01, "Al162–O239": 2.0, "Al170–O222": 1.77, "Al181–O236": 1.79, "Al185–O236": 1.9, "Al187–O249": 2.2, "O256–N271": 1.36, "O257–N271": 1.32}, "broken_bonds_angstrom": {"Ga9–O89": 3.3, "Ga9–O97": 2.77, "In25–O117": 2.88, "In26–O93": 3.19, "In27–O257": 3.83, "In32–O257": 2.58, "In34–O256": 2.91, "In35–O256": 3.44, "In38–O104": 2.68, "In39–O72": 3.04, "Zn43–O245": 2.96, "Zn46–O92": 3.32, "O118–Al143": 2.99, "O139–Al142": 2.85, "Al150–O236": 3.61, "Al151–O236": 3.53, "Al165–O222": 2.89, "Al168–O250": 2.59, "Al170–O252": 2.87}, "largest_move_of_a_host_atom_angstrom": {"within 5 Å": 1.22, "beyond": 1.7}, "hirshfeld_spins": {"N271": 0.59, "O257": 0.15, "O256": 0.14}, "hyperfine_couplings_MHz": [{"atom": "Ga5", "isotope": "Ga-69", "isotropic": 157.9, "principal_values": [151.0, 151.9, 170.6]}, {"atom": "In32", "isotope": "In-115", "isotropic": 157.8, "principal_values": [153.8, 154.3, 165.3]}, {"atom": "N271", "isotope": "N-14", "isotropic": 44.1, "principal_values": [2.1, 3.9, 126.3]}, {"atom": "O257", "isotope": "O-17", "isotropic": -17.8, "principal_values": [-66.0, 4.8, 7.8]}], "localised_orbitals": [{"eV": -0.02, "spin": "up", "filling": 1.0, "share_on_the_near_atoms": 0.94, "largest_shares": {"N271": 0.46, "O257": 0.19, "O256": 0.17}}, {"eV": 3.4, "spin": "down", "filling": 0.0, "share_on_the_near_atoms": 0.54, "largest_shares": {"N271": 0.28, "O257": 0.06, "O256": 0.06, "In34": 0.05}}], "included_correction_for_periodic_images_eV": 2.69}, {"charge": "+4", "net_spin_moment_mu_B": 2, "atoms": [{"atom": "N271", "bonds_angstrom": {"O257": 1.229, "In32": 2.268}, "bond_angles_degrees": [111.7], "iao_charge": -0.14}, {"atom": "H272", "bonds_angstrom": {"O118": 0.972}, "iao_charge": 0.39}, {"atom": "O257", "bonds_angstrom": {"N271": 1.229, "In27": 2.494}, "bond_angles_degrees": [119.0], "iao_charge": -0.25, "iao_charge_in_the_clean_stack": -0.83}, {"atom": "Ga5", "bonds_angstrom": {"O121": 1.861, "O89": 1.873, "O93": 1.876, "O96": 1.886}, "bond_angles_degrees": [80.6, 95.9, 101.3, 109.4, 111.1, 155.4], "iao_charge": 1.08, "iao_charge_in_the_clean_stack": 1.09}, {"atom": "Ga9", "bonds_angstrom": {"O128": 1.842, "O93": 1.862, "O92": 1.886, "O252": 1.904}, "bond_angles_degrees": [91.8, 101.7, 109.6, 111.5, 114.1, 124.8], "iao_charge": 1.09, "iao_charge_in_the_clean_stack": 1.07}, {"atom": "O89", "bonds_angstrom": {"Al160": 1.748, "Ga5": 1.873, "Al143": 1.95}, "bond_angles_degrees": [96.2, 125.7, 137.1], "iao_charge": -0.85, "iao_charge_in_the_clean_stack": -0.79}, {"atom": "O97", "bonds_angstrom": {"Al170": 1.784, "Al165": 1.787, "Al187": 1.927}, "bond_angles_degrees": [92.0, 108.2, 145.2], "iao_charge": -0.9, "iao_charge_in_the_clean_stack": -0.84}, {"atom": "In22", "bonds_angstrom": {"O231": 2.029, "O203": 2.042, "O131": 2.122, "O64": 2.159, "O77": 2.305}, "iao_charge": 1.25, "iao_charge_in_the_clean_stack": 1.23}], "new_bonds_angstrom": {"Ga5–O93": 1.88, "Ga9–O252": 1.9, "Ga15–O128": 2.15, "In21–O72": 2.31, "In26–O87": 2.44, "In27–O252": 2.27, "In32–O208": 2.33, "In32–N271": 2.27, "In39–O117": 2.23, "Zn49–O88": 2.03, "Zn51–O232": 2.05, "O73–Al181": 1.89, "O118–H272": 0.97, "O139–Al141": 2.04, "Al162–O239": 2.03, "Al170–O222": 1.78, "Al181–O236": 1.79, "Al185–O236": 1.89, "Al187–O249": 2.15, "O257–N271": 1.23}, "broken_bonds_angstrom": {"Ga5–O257": 3.25, "Ga9–O89": 3.38, "Ga9–O97": 2.71, "In22–O65": 2.9, "In25–O117": 2.51, "In26–O93": 3.09, "In32–O257": 2.95, "In39–O72": 3.17, "Zn46–O92": 3.34, "Zn51–O252": 2.38, "O118–Al143": 3.01, "O139–Al142": 2.82, "Al150–O236": 3.57, "Al151–O236": 3.5, "Al165–O222": 2.87, "Al168–O250": 2.5, "Al170–O252": 2.81}, "largest_move_of_a_host_atom_angstrom": {"within 5 Å": 1.18, "beyond": 1.65}, "hirshfeld_spins": {"N271": 1.01, "O257": 0.65}, "hyperfine_couplings_MHz": [{"atom": "In32", "isotope": "In-115", "isotropic": 344.3, "principal_values": [327.1, 329.2, 376.5]}, {"atom": "O257", "isotope": "O-17", "isotropic": -29.7, "principal_values": [-71.7, -48.3, 31.0]}, {"atom": "N271", "isotope": "N-14", "isotropic": 21.2, "principal_values": [-10.3, 30.0, 43.9]}, {"atom": "H272", "isotope": "H-1", "isotropic": -2.5, "principal_values": [-13.3, -12.0, 17.9]}], "localised_orbitals": [{"eV": -0.18, "spin": "up", "filling": 1.0, "share_on_the_near_atoms": 0.91, "largest_shares": {"N271": 0.41, "O257": 0.3}}, {"eV": 0.0, "spin": "up", "filling": 1.0, "share_on_the_near_atoms": 0.95, "largest_shares": {"N271": 0.5, "O257": 0.33}}, {"eV": 3.08, "spin": "down", "filling": 0.0, "share_on_the_near_atoms": 0.85, "largest_shares": {"N271": 0.29, "O257": 0.26, "In32": 0.13}}, {"eV": 3.92, "spin": "down", "filling": 0.0, "share_on_the_near_atoms": 0.53, "largest_shares": {"N271": 0.27, "O257": 0.12}}], "included_correction_for_periodic_images_eV": 1.71}, {"charge": "+3", "net_spin_moment_mu_B": 1, "atoms": [{"atom": "N271", "bonds_angstrom": {"O257": 1.339, "Ga5": 2.073, "In32": 2.213}, "bond_angles_degrees": [100.1, 106.7, 145.0], "iao_charge": -0.27}, {"atom": "H272", "bonds_angstrom": {"O118": 0.971}, "iao_charge": 0.4}, {"atom": "Ga5", "bonds_angstrom": {"O96": 1.922, "O89": 1.951, "O121": 1.965, "O93": 1.973, "N271": 2.073}, "iao_charge": 1.03, "iao_charge_in_the_clean_stack": 1.09}, {"atom": "O257", "bonds_angstrom": {"N271": 1.339, "In27": 2.179}, "bond_angles_degrees": [123.5], "iao_charge": -0.48, "iao_charge_in_the_clean_stack": -0.83}, {"atom": "Ga9", "bonds_angstrom": {"O128": 1.856, "O93": 1.867, "O92": 1.88, "O252": 1.918}, "bond_angles_degrees": [88.5, 103.7, 106.3, 112.6, 114.4, 127.9], "iao_charge": 1.08, "iao_charge_in_the_clean_stack": 1.07}, {"atom": "O89", "bonds_angstrom": {"Al160": 1.73, "Al143": 1.888, "Ga5": 1.951}, "bond_angles_degrees": [98.3, 118.9, 142.8], "iao_charge": -0.87, "iao_charge_in_the_clean_stack": -0.79}, {"atom": "O97", "bonds_angstrom": {"Al165": 1.78, "Al170": 1.791, "Al187": 1.918}, "bond_angles_degrees": [92.5, 110.1, 142.6], "iao_charge": -0.9, "iao_charge_in_the_clean_stack": -0.84}, {"atom": "In22", "bonds_angstrom": {"O231": 2.031, "O203": 2.057, "O131": 2.154, "O64": 2.173, "O77": 2.29}, "iao_charge": 1.24, "iao_charge_in_the_clean_stack": 1.23}], "new_bonds_angstrom": {"Ga5–O93": 1.97, "Ga5–N271": 2.07, "Ga9–O252": 1.92, "Ga15–O128": 2.13, "In21–O72": 2.34, "In26–O87": 2.45, "In32–O208": 2.42, "In32–N271": 2.21, "In39–O117": 2.3, "Zn49–O88": 2.04, "Zn51–O232": 2.16, "O73–Al181": 1.9, "O118–H272": 0.97, "O139–Al141": 2.05, "Al162–O239": 2.09, "Al170–O222": 1.8, "Al181–O236": 1.79, "Al185–O236": 1.91, "Al187–O249": 2.16, "O257–N271": 1.34}, "broken_bonds_angstrom": {"Ga5–O257": 2.77, "Ga9–O89": 3.29, "Ga9–O97": 2.72, "In22–O65": 2.77, "In26–O93": 3.3, "In32–O257": 2.78, "In39–O72": 3.14, "Zn46–O92": 3.27, "O118–Al143": 2.97, "O139–Al142": 2.78, "Al150–O236": 3.54, "Al151–O236": 3.46, "Al165–O222": 2.87, "Al170–O252": 2.7}, "largest_move_of_a_host_atom_angstrom": {"within 5 Å": 0.89, "beyond": 1.61}, "hirshfeld_spins": {"N271": 0.63, "O257": 0.24}, "hyperfine_couplings_MHz": [{"atom": "In27", "isotope": "In-115", "isotropic": 279.3, "principal_values": [264.4, 265.0, 308.5]}, {"atom": "N271", "isotope": "N-14", "isotropic": 38.0, "principal_values": [-1.1, 3.3, 111.9]}, {"atom": "O257", "isotope": "O-17", "isotropic": -26.6, "principal_values": [-110.1, 13.2, 17.2]}, {"atom": "H272", "isotope": "H-1", "isotropic": -2.9, "principal_values": [-14.9, -13.1, 19.3]}], "localised_orbitals": [{"eV": 0.2, "spin": "up", "filling": 1.0, "share_on_the_near_atoms": 0.94, "largest_shares": {"N271": 0.47, "O257": 0.3}}, {"eV": 0.39, "spin": "up", "filling": 1.0, "share_on_the_near_atoms": 0.9, "largest_shares": {"O257": 0.36, "N271": 0.31}}, {"eV": 0.68, "spin": "down", "filling": 1.0, "share_on_the_near_atoms": 0.91, "largest_shares": {"O257": 0.34, "N271": 0.31, "In32": 0.06, "Ga5": 0.05}}, {"eV": 3.81, "spin": "down", "filling": 0.0, "share_on_the_near_atoms": 0.7, "largest_shares": {"N271": 0.37, "O257": 0.14}}], "included_correction_for_periodic_images_eV": 0.95}, {"charge": "+2", "net_spin_moment_mu_B": 0, "atoms": [{"atom": "N271", "bonds_angstrom": {"O73": 1.543, "Al181": 1.874, "Ga5": 2.054, "In32": 2.259}, "bond_angles_degrees": [91.0, 92.3, 105.2, 105.4, 122.2, 136.6], "iao_charge": -0.61}, {"atom": "H272", "bonds_angstrom": {"O256": 0.991}, "iao_charge": 0.36}, {"atom": "In22", "bonds_angstrom": {"O231": 2.09, "O203": 2.094, "O131": 2.126, "O64": 2.173, "O77": 2.185}, "iao_charge": 1.25, "iao_charge_in_the_clean_stack": 1.23}, {"atom": "O65", "bonds_angstrom": {"Ga19": 1.817, "Zn46": 1.969, "In35": 2.2}, "bond_angles_degrees": [99.6, 122.5, 137.5], "iao_charge": -0.98, "iao_charge_in_the_clean_stack": -0.95}, {"atom": "In25", "bonds_angstrom": {"O106": 2.11, "O225": 2.121, "O122": 2.186, "O229": 2.196}, "bond_angles_degrees": [77.8, 89.6, 92.3, 112.5, 121.6, 125.0], "iao_charge": 1.33, "iao_charge_in_the_clean_stack": 1.31}, {"atom": "O117", "bonds_angstrom": {"Ga8": 1.869, "In39": 2.192, "In31": 2.37}, "bond_angles_degrees": [85.7, 111.3, 127.2], "iao_charge": -0.82, "iao_charge_in_the_clean_stack": -0.82}, {"atom": "In34", "bonds_angstrom": {"O231": 1.99, "O67": 1.996, "O195": 2.009, "O110": 2.222}, "bond_angles_degrees": [91.9, 94.5, 107.1, 108.1, 111.8, 133.4], "iao_charge": 1.17, "iao_charge_in_the_clean_stack": 1.12}, {"atom": "O121", "bonds_angstrom": {"Ga5": 1.894, "Zn58": 1.962, "Zn48": 2.016}, "bond_angles_degrees": [104.7, 119.9, 123.0], "iao_charge": -1.08, "iao_charge_in_the_clean_stack": -1.01}], "new_bonds_angstrom": {"Ga5–N271": 2.05, "In21–O72": 2.2, "In32–N271": 2.26, "In34–O110": 2.22, "In37–O218": 2.39, "In39–O117": 2.19, "O73–N271": 1.54, "Al181–N271": 1.87, "O256–H272": 0.99}, "broken_bonds_angstrom": {"In22–O65": 3.17, "In25–O117": 2.55, "In34–O121": 3.79, "In34–O256": 3.24, "In37–O100": 2.89, "In39–O72": 3.16}, "largest_move_of_a_host_atom_angstrom": {"within 5 Å": 1.51, "beyond": 0.69}, "included_correction_for_periodic_images_eV": 0.41}, {"charge": "+1", "net_spin_moment_mu_B": 1, "atoms": [{"atom": "N271", "bonds_angstrom": {"Al181": 1.849, "Ga5": 1.936, "In32": 2.156}, "bond_angles_degrees": [104.7, 117.6, 136.8], "iao_charge": -0.7}, {"atom": "H272", "bonds_angstrom": {"O257": 0.971}, "iao_charge": 0.36}, {"atom": "In22", "bonds_angstrom": {"O231": 2.061, "O203": 2.076, "O131": 2.148, "O64": 2.156, "O77": 2.206}, "iao_charge": 1.25, "iao_charge_in_the_clean_stack": 1.23}, {"atom": "O65", "bonds_angstrom": {"Ga19": 1.813, "Zn46": 1.977, "In35": 2.275}, "bond_angles_degrees": [99.5, 121.7, 137.8], "iao_charge": -0.99, "iao_charge_in_the_clean_stack": -0.95}, {"atom": "In37", "bonds_angstrom": {"O203": 2.061, "O261": 2.106, "O242": 2.122, "O68": 2.211, "O218": 2.422}, "iao_charge": 1.2, "iao_charge_in_the_clean_stack": 1.18}, {"atom": "O100", "bonds_angstrom": {"Ga15": 1.813, "Zn57": 2.013, "Zn45": 2.038}, "bond_angles_degrees": [100.3, 103.7, 138.8], "iao_charge": -1.06, "iao_charge_in_the_clean_stack": -1.0}, {"atom": "In39", "bonds_angstrom": {"O102": 2.063, "O70": 2.102, "O218": 2.106, "O261": 2.198, "O117": 2.221}, "iao_charge": 1.24, "iao_charge_in_the_clean_stack": 1.25}, {"atom": "O72", "bonds_angstrom": {"Ga1": 1.846, "Ga2": 1.886, "In21": 2.364}, "bond_angles_degrees": [111.2, 115.0, 116.7], "iao_charge": -0.8, "iao_charge_in_the_clean_stack": -0.8}], "new_bonds_angstrom": {"Ga5–N271": 1.94, "In21–O72": 2.36, "In32–N271": 2.16, "In37–O218": 2.42, "In39–O117": 2.22, "Al181–N271": 1.85, "O257–H272": 0.97}, "broken_bonds_angstrom": {"In22–O65": 3.14, "In37–O100": 2.94, "In39–O72": 3.24}, "largest_move_of_a_host_atom_angstrom": {"within 5 Å": 0.31, "beyond": 0.71}, "hirshfeld_spins": {"N271": 0.73, "O73": 0.14}, "hyperfine_couplings_MHz": [{"atom": "In32", "isotope": "In-115", "isotropic": -231.4, "principal_values": [-238.9, -230.0, -225.4]}, {"atom": "Ga5", "isotope": "Ga-69", "isotropic": -148.1, "principal_values": [-152.2, -148.9, -143.3]}, {"atom": "N271", "isotope": "N-14", "isotropic": 29.7, "principal_values": [-9.8, -8.4, 107.2]}, {"atom": "O73", "isotope": "O-17", "isotropic": -40.0, "principal_values": [-91.8, -14.4, -13.9]}], "localised_orbitals": [{"eV": 3.12, "spin": "down", "filling": 0.0, "share_on_the_near_atoms": 0.4, "largest_shares": {"N271": 0.24, "O73": 0.05}}, {"eV": 3.38, "spin": "down", "filling": 0.0, "share_on_the_near_atoms": 0.57, "largest_shares": {"N271": 0.39, "O73": 0.08}}], "included_correction_for_periodic_images_eV": 0.12}, {"charge": "0", "net_spin_moment_mu_B": 0, "atoms": [{"atom": "N271", "bonds_angstrom": {"H272": 1.013, "Al181": 1.822, "Ga5": 1.98, "In32": 2.213}, "bond_angles_degrees": [93.0, 97.6, 101.5, 107.6, 118.4, 132.7], "iao_charge": -0.93}, {"atom": "H272", "bonds_angstrom": {"N271": 1.013}, "iao_charge": 0.28}], "new_bonds_angstrom": {"Ga5–N271": 1.98, "In32–N271": 2.21, "Al181–N271": 1.82, "N271–H272": 1.01}, "largest_move_of_a_host_atom_angstrom": {"within 5 Å": 0.15, "beyond": 0.05}, "included_correction_for_periodic_images_eV": 0.0, "near_atoms_angstrom": {"N271": [-0.15, -0.18, -0.45], "H272": [0.15, 0.18, 0.45], "Al181": [0.67, 0.82, -1.74], "Ga5": [-0.23, -2.12, -0.11], "In32": [-2.33, 0.08, -0.14], "O256": [-1.61, 0.27, 1.92], "O121": [0.47, -1.86, 1.71], "O114": [1.69, 2.07, -1.03], "O257": [-2.09, -2.05, 0.11], "In34": [0.08, -0.11, 3.19], "O194": [1.7, -0.26, -2.69], "O208": [-0.53, 1.76, -2.64], "O73": [-0.83, -0.9, -3.09], "O89": [0.78, -2.85, -1.75], "Zn48": [2.52, -1.65, 1.73], "Al160": [0.69, -1.66, -3.11], "Al166": [-1.76, 0.54, -3.2], "In35": [-1.65, 2.44, 2.29], "O231": [0.12, 1.95, 3.21]}}], "hydrogen's_vibrations_in_r²SCAN": {"charge": "0", "stretches_with_only_that_bond's_atoms_moving_per_cm": [{"bond": "N271–H272", "length_angstrom": 1.016, "with_H": {"harmonic": 3484, "anharmonic_fundamental": 3336}, "with_D": {"harmonic": 2546, "anharmonic_fundamental": 2466}}], "harmonic_modes_of_its_H_with_all_other_atoms_held_per_cm": [786, 948, 3380], "their_zero_point_energy_eV": {"H": 0.317, "D": 0.224}}, "higher_forms_with_the_passivant": {"charge +6": {"r²SCAN": [{"eV_higher": 0.32, "net_spin_moment_mu_B": 0, "new_bonds_angstrom": {"Ga5–O93": 1.9, "Ga8–O130": 2.3, "Ga9–O252": 1.89, "Ga15–O128": 2.14, "Ga17–O245": 2.07, "In21–O72": 2.24, "In25–O204": 2.34, "In32–O208": 2.19, "In33–O242": 2.37, "In35–O64": 2.31, "In37–O218": 2.49, "In39–O117": 2.14, "Zn42–O195": 2.21, "Zn49–O88": 2.01, "Zn51–O232": 2.09, "O73–Al181": 1.89, "O87–H272": 1.01, "O139–Al141": 2.02, "Al162–O239": 1.98, "Al170–O222": 1.78, "Al181–O236": 1.8, "Al185–O236": 1.91, "Al187–O249": 2.0, "O256–N271": 1.3, "O257–N271": 1.22}, "broken_bonds_angstrom": {"Ga5–O257": 3.53, "Ga9–O89": 3.33, "Ga9–O97": 2.57, "In25–O117": 2.94, "In27–O257": 2.63, "In34–O256": 2.82, "In35–O256": 3.53, "In38–O104": 2.67, "In39–O72": 3.02, "Zn42–O256": 2.42, "Zn43–O245": 3.03, "Zn46–O92": 3.28, "Zn48–O93": 2.48, "O139–Al142": 2.85, "Al150–O236": 3.64, "Al151–O236": 3.53, "Al165–O222": 2.86, "Al168–O250": 2.61, "Al170–O252": 2.79}}, {"eV_higher": 0.42, "net_spin_moment_mu_B": 0, "new_bonds_angstrom": {"Ga5–O93": 1.86, "Ga8–O130": 2.29, "Ga9–O252": 1.93, "Ga15–O128": 2.19, "Ga17–O245": 2.05, "In21–O72": 2.25, "In25–O204": 2.33, "In32–O208": 2.16, "In33–O242": 2.41, "In35–O64": 2.31, "In39–O117": 2.14, "Zn49–O88": 2.04, "Zn51–O232": 2.08, "O73–Al181": 1.89, "O116–H272": 0.98, "O139–Al141": 1.99, "Al162–O239": 1.98, "Al166–O236": 2.28, "Al170–O222": 1.77, "Al181–O236": 1.81, "Al185–O236": 1.91, "Al187–O249": 2.03, "O256–N271": 1.3, "O257–N271": 1.22}, "broken_bonds_angstrom": {"Ga5–O257": 3.38, "Ga9–O89": 3.36, "Ga9–O97": 2.6, "In25–O117": 2.92, "In26–O93": 3.05, "In27–O257": 2.97, "In34–O256": 2.94, "In35–O256": 3.49, "In39–O72": 3.03, "Zn43–O245": 3.01, "Zn46–O92": 3.24, "O139–Al142": 2.88, "Al150–O236": 3.63, "Al151–O236": 3.54, "Al165–O222": 2.84, "Al168–O250": 2.61, "Al170–O252": 2.84}}]}, "charge +5": {"r²SCAN": [{"eV_higher": 0.08, "net_spin_moment_mu_B": 1, "new_bonds_angstrom": {"Ga5–O93": 1.86, "Ga9–O252": 1.88, "Ga15–O128": 2.13, "In21–O72": 2.28, "In25–O204": 2.43, "In26–O87": 2.43, "In27–O120": 2.39, "In27–O252": 2.18, "In32–O208": 2.23, "In32–N271": 2.43, "In39–O117": 2.19, "Zn49–O88": 2.03, "Zn51–O232": 2.02, "O73–Al181": 1.9, "O118–H272": 0.97, "O139–Al141": 2.05, "Al162–O239": 2.01, "Al170–O222": 1.77, "Al181–O236": 1.79, "Al185–O236": 1.9, "Al187–O249": 2.15, "O257–N271": 1.15}, "broken_bonds_angstrom": {"Ga5–O257": 3.08, "Ga9–O89": 3.35, "Ga9–O97": 2.71, "In22–O65": 2.93, "In25–O117": 2.65, "In26–O93": 2.93, "In27–O257": 2.81, "In32–O257": 3.15, "In39–O72": 3.12, "Zn46–O92": 3.23, "Zn50–O243": 2.58, "Zn51–O252": 2.48, "O118–Al143": 3.27, "O139–Al142": 2.81, "Al150–O236": 3.62, "Al151–O236": 3.53, "Al165–O222": 2.88, "Al168–O250": 2.55, "Al170–O252": 2.8}}]}, "charge +4": {"r²SCAN": [{"eV_higher": 0.26, "net_spin_moment_mu_B": 0, "new_bonds_angstrom": {"Ga5–O93": 1.93, "Ga5–N271": 2.18, "Ga9–O252": 1.93, "Ga15–O128": 2.18, "In25–O204": 2.46, "In26–O87": 2.41, "In27–O120": 2.43, "In32–O208": 2.3, "In32–N271": 2.31, "In39–O117": 2.23, "Zn49–O88": 2.05, "Zn51–O232": 2.05, "O73–Al181": 1.91, "O118–H272": 0.97, "O139–Al141": 2.04, "Al162–O239": 2.04, "Al170–O222": 1.78, "Al181–O236": 1.79, "Al185–O236": 1.91, "Al187–O249": 2.15, "O257–N271": 1.22}, "broken_bonds_angstrom": {"Ga5–O257": 2.76, "Ga9–O89": 3.28, "Ga9–O97": 2.72, "In22–O65": 2.8, "In25–O117": 2.54, "In26–O93": 3.18, "In27–O257": 2.75, "In32–O257": 2.89, "In39–O72": 3.12, "Zn46–O92": 3.22, "Zn51–O252": 2.38, "O118–Al143": 3.19, "O139–Al142": 2.8, "Al150–O236": 3.59, "Al151–O236": 3.5, "Al165–O222": 2.89, "Al168–O250": 2.54, "Al170–O252": 2.79}}, {"eV_higher": 0.45, "net_spin_moment_mu_B": 2, "new_bonds_angstrom": {"Ga5–O93": 1.88, "Ga5–N271": 2.09, "In25–O204": 2.43, "In26–O87": 2.32, "In27–O252": 2.12, "In32–O208": 2.29, "In32–N271": 2.38, "In37–O218": 2.38, "In39–O117": 2.19, "Zn49–O88": 2.22, "O73–Al181": 1.91, "O116–H272": 0.99, "O139–Al141": 2.12, "Al162–O239": 2.05, "Al170–O222": 1.86, "Al181–O236": 1.8, "Al185–O236": 1.92, "Al187–O249": 1.84, "O257–N271": 1.25}, "broken_bonds_angstrom": {"Ga5–O257": 2.8, "In22–O65": 2.97, "In25–O117": 2.52, "In26–O93": 3.37, "In32–O257": 2.93, "In37–O100": 2.84, "In39–O72": 3.17, "Zn46–O92": 2.94, "O97–Al187": 2.56, "O139–Al142": 2.69, "Al150–O236": 3.56, "Al151–O236": 3.42, "Al165–O222": 2.81, "Al168–O250": 2.55}}, {"eV_higher": 1.34, "net_spin_moment_mu_B": 0, "new_bonds_angstrom": {"Ga5–O93": 2.0, "Ga9–O252": 1.94, "Ga15–O128": 2.21, "Ga17–O245": 2.17, "In25–O204": 2.37, "In26–O87": 2.47, "In32–O208": 2.3, "In35–O64": 2.38, "In39–O117": 2.19, "Zn43–O85": 2.22, "Zn49–O88": 2.07, "Zn51–O232": 2.04, "Zn58–N271": 2.14, "O73–Al181": 1.9, "O118–H272": 0.98, "O139–Al141": 2.05, "Al162–O239": 2.01, "Al170–O222": 1.78, "Al181–O236": 1.79, "Al185–O236": 1.9, "Al187–O249": 2.13, "O256–N271": 1.53, "O257–N271": 1.43}, "broken_bonds_angstrom": {"Ga9–O89": 3.27, "Ga9–O97": 2.7, "In25–O117": 2.76, "In26–O93": 3.12, "In27–O257": 3.71, "In35–O256": 3.34, "In38–O104": 2.66, "In39–O72": 3.03, "Zn43–O245": 2.94, "Zn46–O92": 3.28, "O118–Al143": 2.98, "O139–Al142": 2.78, "Al150–O236": 3.6, "Al151–O236": 3.51, "Al165–O222": 2.89, "Al168–O250": 2.64, "Al170–O252": 2.83}}, {"eV_higher": 1.44, "net_spin_moment_mu_B": 2, "new_bonds_angstrom": {"Ga5–O93": 1.87, "Ga5–N271": 2.17, "In25–O204": 2.43, "In26–O87": 2.34, "In27–O252": 2.14, "In32–N271": 2.26, "In37–O218": 2.4, "In39–O117": 2.2, "Zn49–O88": 2.11, "O73–Al181": 1.83, "O86–Al185": 1.95, "Al162–O239": 2.01, "Al166–O236": 1.95, "Al170–O222": 1.84, "Al187–O249": 1.86, "O209–H272": 0.98, "O257–N271": 1.24}, "broken_bonds_angstrom": {"Ga5–O257": 2.86, "Ga9–O89": 2.48, "In22–O65": 3.02, "In25–O117": 2.5, "In26–O93": 3.25, "In32–O257": 2.84, "In37–O100": 2.77, "In39–O72": 3.19, "Zn46–O92": 3.15, "Zn49–O80": 2.42, "O97–Al187": 2.76, "Al148–O209": 2.47, "Al150–O236": 2.89, "Al165–O222": 2.84, "Al168–O250": 2.55, "Al170–O252": 2.47}}]}, "charge +2": {"r²SCAN": [{"eV_higher": 0.11, "net_spin_moment_mu_B": 0, "new_bonds_angstrom": {"Ga5–N271": 2.04, "In21–O72": 2.2, "In32–N271": 2.27, "In34–O110": 2.24, "In37–O218": 2.39, "In39–O117": 2.2, "O73–N271": 1.58, "Al181–N271": 1.88, "O256–H272": 1.0}, "broken_bonds_angstrom": {"In22–O65": 3.14, "In25–O117": 2.54, "In34–O121": 3.71, "In34–O256": 3.17, "In37–O100": 2.81, "In39–O72": 3.12}}, {"eV_higher": 0.23, "net_spin_moment_mu_B": 0, "new_bonds_angstrom": {"Ga5–N271": 2.03, "In32–N271": 2.3, "In37–O218": 2.49, "In39–O117": 2.25, "O73–N271": 1.59, "Al181–N271": 1.87, "O236–H272": 0.97}, "broken_bonds_angstrom": {"In22–O65": 3.03, "In37–O100": 2.76, "In39–O72": 3.18, "Al150–O236": 2.63}}, {"eV_higher": 0.31, "net_spin_moment_mu_B": 0, "new_bonds_angstrom": {"Ga5–N271": 2.03, "In21–O72": 2.28, "In32–N271": 2.27, "In37–O218": 2.34, "In39–O117": 2.21, "O73–N271": 1.58, "O121–H272": 1.02, "Al181–N271": 1.88}, "broken_bonds_angstrom": {"In22–O65": 3.27, "In34–O121": 3.07, "In37–O100": 2.95, "In39–O72": 3.22}}, {"eV_higher": 0.38, "net_spin_moment_mu_B": 0, "new_bonds_angstrom": {"Ga5–N271": 2.05, "In37–O218": 2.45, "In39–O117": 2.19, "O73–Al181": 2.22, "Al181–N271": 1.94, "O256–N271": 1.48, "N271–H272": 1.02}, "broken_bonds_angstrom": {"In22–O65": 3.04, "In25–O117": 2.65, "In34–O256": 2.5, "In35–O256": 2.6, "In37–O100": 2.59, "In39–O72": 3.18, "Zn42–O256": 3.51}}, {"eV_higher": 0.48, "net_spin_moment_mu_B": 0, "new_bonds_angstrom": {"Ga5–O118": 2.01, "Ga5–N271": 2.01, "In21–O72": 2.28, "In32–N271": 2.32, "In37–O218": 2.36, "In39–O117": 2.22, "O73–N271": 1.59, "O121–H272": 0.98, "Al181–N271": 1.9}, "broken_bonds_angstrom": {"Ga5–O121": 3.02, "In22–O65": 3.22, "In37–O100": 2.92, "In39–O72": 3.2}}, {"eV_higher": 0.54, "net_spin_moment_mu_B": 0, "new_bonds_angstrom": {"Ga5–O93": 1.96, "Ga5–N271": 2.05, "Ga9–O252": 1.99, "Ga15–O128": 2.08, "In26–O87": 2.42, "In32–O208": 2.27, "In32–N271": 2.24, "In39–O117": 2.44, "Zn49–O88": 2.07, "O73–Al181": 1.93, "O82–Al176": 1.98, "O105–Al153": 1.92, "O139–Al141": 1.98, "Al163–O254": 2.01, "Al170–O222": 1.95, "Al181–O236": 1.79, "Al185–O236": 1.91, "Al187–O249": 1.98, "O257–N271": 1.48, "N271–H272": 1.02}, "broken_bonds_angstrom": {"Ga5–O257": 2.75, "Ga9–O89": 3.04, "Ga9–O97": 2.6, "In26–O93": 3.31, "In32–O257": 2.81, "In39–O72": 3.05, "In40–O105": 2.96, "Zn46–O92": 2.89, "O82–Al149": 2.45, "O139–Al142": 2.84, "Al150–O236": 3.54, "Al151–O236": 3.57, "Al165–O222": 2.87, "Al188–O229": 2.62}}]}, "charge +1": {"r²SCAN": [{"eV_higher": 0.05, "net_spin_moment_mu_B": 1, "new_bonds_angstrom": {"Ga5–N271": 1.94, "In32–N271": 2.19, "In39–O117": 2.39, "Al181–N271": 1.83, "O236–H272": 0.97}, "broken_bonds_angstrom": {"In39–O72": 3.05, "Al150–O236": 2.69}}, {"eV_higher": 0.12, "net_spin_moment_mu_B": 1, "new_bonds_angstrom": {"Ga5–N271": 2.01, "In39–O117": 2.27, "Al181–N271": 1.87, "N271–H272": 1.02}, "broken_bonds_angstrom": {"In22–O65": 2.91, "In39–O72": 3.13}}, {"eV_higher": 0.27, "net_spin_moment_mu_B": 1, "new_bonds_angstrom": {"Ga5–O118": 2.05, "Ga5–N271": 1.99, "In32–N271": 2.22, "In37–O218": 2.39, "In39–O117": 2.23, "O121–H272": 0.98, "Al181–N271": 1.85}, "broken_bonds_angstrom": {"Ga5–O121": 3.16, "In22–O65": 3.17, "In37–O100": 2.9, "In39–O72": 3.18}}, {"eV_higher": 1.02, "net_spin_moment_mu_B": 1, "new_bonds_angstrom": {"Ga5–N271": 1.93, "In32–N271": 2.19, "O73–Al181": 2.09, "O114–H272": 0.97, "Al181–N271": 1.82}}]}, "charge 0": {"r²SCAN": [{"eV_higher": 0.38, "net_spin_moment_mu_B": 0, "new_bonds_angstrom": {"Ga5–O73": 2.06, "Ga5–O118": 2.09, "Ga5–N271": 1.96, "Ga9–O96": 2.0, "In21–O72": 2.28, "In32–N271": 2.25, "In39–O117": 2.28, "Zn44–O104": 2.27, "Al181–N271": 1.82, "N271–H272": 1.03}, "broken_bonds_angstrom": {"Ga5–O96": 2.63, "Ga5–O121": 3.53, "Ga9–O97": 2.74, "In22–O65": 3.04, "In37–O100": 2.67, "In39–O72": 3.13, "Al165–O222": 2.6}}, {"eV_higher": 0.61, "net_spin_moment_mu_B": 0, "new_bonds_angstrom": {"Ga5–O93": 2.08, "Ga5–N271": 1.98, "In32–N271": 2.18, "Al181–N271": 1.82, "N271–H272": 1.02}, "broken_bonds_angstrom": {"In26–O93": 3.22}}, {"eV_higher": 1.18, "net_spin_moment_mu_B": 0, "new_bonds_angstrom": {"Ga5–N271": 1.86, "In32–N271": 2.12, "O73–H272": 1.0, "Al181–N271": 1.77}, "broken_bonds_angstrom": {"Ga5–O89": 2.42}}, {"eV_higher": 1.26, "net_spin_moment_mu_B": 0, "new_bonds_angstrom": {"Ga5–N271": 1.87, "In32–N271": 2.1, "O73–Al151": 1.95, "O82–Al176": 2.18, "O139–Al141": 2.06, "Al181–N271": 1.8, "Al187–O249": 2.14, "O257–H272": 0.97}, "broken_bonds_angstrom": {"O82–Al149": 2.59, "Al151–O233": 2.53}}, {"eV_higher": 1.39, "net_spin_moment_mu_B": 0, "new_bonds_angstrom": {"Ga5–N271": 1.85, "In32–N271": 2.09, "In39–O117": 2.35, "Al181–N271": 1.78, "O257–H272": 0.97}, "broken_bonds_angstrom": {"In39–O72": 3.08}}, {"eV_higher": 1.47, "net_spin_moment_mu_B": 0, "new_bonds_angstrom": {"Ga5–N271": 1.86, "In32–N271": 2.12, "O139–Al141": 2.16, "Al181–N271": 1.77, "O236–H272": 0.99}, "broken_bonds_angstrom": {"Ga5–O89": 2.45, "Al150–O236": 2.67}}, {"eV_higher": 1.62, "net_spin_moment_mu_B": 0, "new_bonds_angstrom": {"Ga5–N271": 1.91, "In32–N271": 2.13, "O73–Al151": 1.94, "O82–Al176": 2.14, "O139–Al141": 2.12, "Al181–N271": 1.79, "O236–H272": 0.99}, "broken_bonds_angstrom": {"O82–Al149": 2.63, "Al150–O236": 2.56, "Al151–O233": 2.46}}]}}, "run_times": ["r²SCAN relaxation in our DFT code, 135 runs (270 to 271 atoms): 71 to 2,141 s each on 16 vCPUs (AMD EPYC, Intel Xeon, Intel Xeon 6975P-C, Intel Xeon Platinum 8488C).", "search of the defect's forms with the learned potential PET-MAD, 6 runs (270 to 271 atoms): 302 to 478 s each on 16 vCPUs (AMD EPYC, Intel Xeon).", "r²SCAN single point with a search for lower states in our DFT code, 19 runs (270 to 271 atoms): 125 to 926 s each on 16 vCPUs (AMD EPYC, Intel Xeon, Intel Xeon Platinum 8259CL).", "r²SCAN rough single points on the proposed forms in our DFT code, 18 runs (270 to 271 atoms): 36 to 173 s each on 16 vCPUs (AMD EPYC, Intel Xeon).", "relaxations with a learned potential, and not DFT, 26 runs (270 to 271 atoms): 7 to 24 s each on one shared H100.", "HSE06 relaxation in our DFT code, 10 runs (270 to 271 atoms): 18 to 95 s each on one H200.", "HSE06 single point with a search for lower states in our DFT code, 8 runs (270 to 271 atoms): 34 to 100 s each on one H200.", "HSE06 relaxation in our DFT code, 3 runs (270 to 271 atoms): 562 to 1,127 s each on 16 vCPUs (AMD EPYC, AMD EPYC 9755, Intel Xeon).", "HSE06 relaxation in our DFT code, 3 runs (270 to 271 atoms): 830 to 1,204 s each on 32 vCPUs (AMD EPYC).", "HSE06 single point with a search for lower states in our DFT code, 7 runs (270 to 271 atoms): 38 to 112 s each on one H100.", "r²SCAN relaxation in our DFT code, 5 runs (270 to 271 atoms): 18 to 22 s each on one H100.", "r²SCAN single point with a search for lower states in our DFT code, 4 runs (270 to 271 atoms): 13 to 26 s each on one H100.", "HSE06 relaxation in our DFT code, 6 runs (271 atoms): 18 to 37 s each on one H100.", "HSE06 single point with a search for lower states in our DFT code, 2 runs (271 atoms): 1,384 to 1,653 s each on 32 vCPUs (AMD EPYC 9755).", "HISS single point with a search for lower states in our DFT code, 5 runs (270 to 271 atoms): 52 to 63 s each on one H100.", "HISS single point with a search for lower states in our DFT code, 5 runs (270 atoms): 48 to 112 s each on one H200.", "TASK single point with a search for lower states in our DFT code, 4 runs (270 to 271 atoms): 12 to 16 s each on one H100.", "TASK single point with a search for lower states in our DFT code, 11 runs (270 to 271 atoms): 129 to 1,944 s each on 16 vCPUs (AMD EPYC, Intel Xeon).", "HISS single point with a search for lower states in our DFT code, 5 runs (271 atoms): 678 to 2,153 s each on 32 vCPUs (AMD EPYC, AMD EPYC 9755, Intel Xeon).", "r²SCAN displacements of hydrogen in our DFT code (271 atoms): 1,095 s on 16 vCPUs (AMD EPYC 9755)."]}